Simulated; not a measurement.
{"formula": "Cs2TlMg2Br7", "space_group": "I4/mmm", "property": "band gap", "method": {"name": "HSE06, without phonons or spin–orbit coupling, but for the values that name the coupling", "program": "dft"}, "notes": ["The change that spin–orbit coupling makes to the gap is from HSE06 made self-consistent with it.", "In our tests on five halides of Tl or Pb, HSE06's gap with the coupling was 0.4 to 1.0 eV narrower than the measured one.", "Coordinates of k are in the reciprocal axes of the conventional cell."], "values": {"band_gap_eV": 4.5, "gap_type": "indirect", "valence_top_at": "zone-boundary point k = (0.5, 0, 0.5)", "conduction_bottom_at": "Γ", "least_direct_gap_eV": 4.98, "least_direct_gap_at": "Γ", "band_gap_with_spin_orbit_eV": 4.44, "least_direct_gap_with_spin_orbit_eV": 4.76}, "structure": {"cell": {"a": 5.307, "c": 27.894}, "sites": [["Cs", "4e", 0, 0, 0.181], ["Tl", "2a", 0, 0, 0], ["Mg", "4e", 0, 0, 0.4044], ["Br", "2b", 0, 0, 0.5], ["Br", "4e", 0, 0, 0.31], ["Br", "8g", 0, 0.5, 0.0902]], "relaxed_in": "r²SCAN+rVV10", "starting_structure": "a calculated one from the Alexandria database"}, "ground_state": {"method": "r²SCAN+rVV10", "program": "dft", "energy_above_hull_meV_per_atom": 46, "band_gap_eV": 4.06, "band_gap_with_spin_orbit_eV": 4.02, "magnetic_order": "none"}, "notes_on_the_results": {"on_the_method": {"known_error": "In our tests on ten ionic halides to which it gave 4 to 6 eV, HSE06 was 1.1 to 2.6 eV narrower than the measured band gap."}}, "run_times": {"this_property": ["HSE06 single point with band energies, 2 runs (12 atoms, 25 k-points): 10 s (bands at 2 k-points) and 20 s (bands at 5 k-points) on 16 vCPUs.", "HSE06+SOC single point with band energies (12 atoms, 25 k-points, bands at 2 k-points): 68 s on 32 vCPUs (Intel Xeon).", "Together these used 44 vCPU-minutes."]}}